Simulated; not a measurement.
{"formula": "MgInAlTe4", "space_group": "I-4", "property": "lattice thermal conductivity", "of": {"temperature_K": 300}, "method": {"name": "the phonons' Boltzmann equation with three-phonon, four-phonon and isotope scattering, and wave-like tunnelling between branches, on forces from r²SCAN+rVV10", "program": "The DFT code, phono3py 4.13 and FourPhonon 1.3, with our own scripts for the force constants", "known_error": "In our test of r²SCAN near 300 K on 44 crystals that are bonded in three dimensions, it lay typically 13% above single crystals' measured values and 50% above polycrystals', and one in ten was off by a factor of 2."}, "notes": ["In and Al are ordered here on sites with like surroundings, over which a real sample may mix them at random. The conductivity is the ordered model's. Scattering by disorder is left out, so the disordered alloy's may be several times lower, above all where it mixes unlike masses.", "The conductivity is a mean over directions, for the perfect lattice as it is at 0 K, whether or not that survives to this temperature.", "The force constants were fitted to the forces in 206 randomly displaced supercells, with Born charges found by perturbation theory with r²SCAN.", "The strongest bonds set the cubic forces' share, which says little of a loosely held atom.", "The carriers' medians are weighted by the heat that each mode carries, and that of the free path needn't be the product of the other two. These medians follow whichever modes still carry the heat, so more scattering can raise them.", "Branches are counted from the lowest at each wavevector.", "The phonons' mesh has 1,694 wavevectors, and a listed mode's share of the heat is that of all its equivalent wavevectors together. The modes nearest Γ also stand for the longer waves that the mesh misses, so their shares, and those of the lowest frequencies, depend on the mesh.", "Tunnelling between branches is in the conductivity, and is left out of the shares of the heat and of the medians.", "The grains' walls are taken to scatter every phonon. The values by axis within one grain include tunnelling.", "Wavevectors q are in the reciprocal axes of the conventional cell.", "The values leave out spin–orbit coupling.", "The remaining notes are on the crystal's structure and ground state.", "The gap in r²SCAN+rVV10 is typically 20 to 30% too narrow, by our tests.", "With spin–orbit coupling a gap in r²SCAN+rVV10 is usually too narrow, so it needn't be nearer the real one than the gap without."], "caution": "Some of these results are doubtful; see the notes after them.", "values": {"conductivity_W_per_m_K": 3.5, "conductivity_by_axis_W_per_m_K": {"a": 3.4, "b": 3.4, "c": 3.7}, "isotopically_pure_conductivity_W_per_m_K": 3.5, "conductivity_in_100_nm_grains_W_per_m_K": 2.0, "conductivity_by_axis_within_one_100_nm_grain_W_per_m_K": {"a": 2.0, "b": 2.0, "c": 2.1}, "frequency_below_which_heat_is_carried_in_100_nm_grains_cm-1": {"50%": 36, "90%": 75}, "percent_of_heat_by_the_lowest_three_branches_in_100_nm_grains": 70, "lattice_thermal_diffusivity_mm2_per_s": 3.0, "isochoric_heat_capacity_MJ_per_m3_K": 1.17, "heat_carriers": {"median_free_path_nm": 73, "median_speed_km_per_s": 1.6, "median_lifetime_ps": 41, "percent_of_heat_capacity_that_carries_half_the_heat": 1.4}, "frequency_below_which_heat_is_carried_cm-1": {"50%": 29, "90%": 67}, "percent_of_heat_by_frequency_cm-1": {"0 to 10": 7, "10 to 20": 19, "20 to 30": 27, "30 to 40": 22, "40 to 50": 7, "50 to 60": 5, "60 to 70": 5, "70 to 80": 4, "over 80": 5}, "percent_of_heat_by_branch": {"1": 32, "2": 29, "3": 20, "4": 2, "5": 3, "6": 4, "7 to 21": 10}, "modes_that_carry_the_most_heat": [{"branch": 3, "at": "q = (1/11, 0, 0)", "equivalent_wavevectors": 4, "frequency_cm-1": 15, "speed_km_per_s": 2.9, "lifetime_ps": 120, "percent_of_heat": 2.5}, {"branch": 3, "at": "q = (1/11, 0, 1/7)", "equivalent_wavevectors": 8, "frequency_cm-1": 21, "speed_km_per_s": 3.2, "lifetime_ps": 63, "percent_of_heat": 2.5}, {"branch": 1, "at": "q = (1/11, 0, 0)", "equivalent_wavevectors": 4, "frequency_cm-1": 10, "speed_km_per_s": 2.1, "lifetime_ps": 210, "percent_of_heat": 2.2}, {"branch": 1, "at": "q = (1/11, 0, 1/7)", "equivalent_wavevectors": 8, "frequency_cm-1": 9, "speed_km_per_s": 1.5, "lifetime_ps": 240, "percent_of_heat": 2.2}, {"branch": 2, "at": "q = (1/11, 0, 1/7)", "equivalent_wavevectors": 8, "frequency_cm-1": 14, "speed_km_per_s": 2.2, "lifetime_ps": 100, "percent_of_heat": 1.9}, {"branch": 2, "at": "q = (1/11, 0, 0)", "equivalent_wavevectors": 4, "frequency_cm-1": 10, "speed_km_per_s": 2.1, "lifetime_ps": 160, "percent_of_heat": 1.7}, {"branch": 3, "at": "q = (0, 0, 1/7)", "equivalent_wavevectors": 2, "frequency_cm-1": 12, "speed_km_per_s": 3.0, "lifetime_ps": 210, "percent_of_heat": 1.7}, {"branch": 3, "at": "q = (1/11, 1/11, 1/7)", "equivalent_wavevectors": 8, "frequency_cm-1": 28, "speed_km_per_s": 3.2, "lifetime_ps": 44, "percent_of_heat": 1.6}], "heat_capacity_weighted_anharmonic_linewidth_percent_of_frequency": 0.93, "cubic_forces_at_classical_thermal_displacements_percent_of_harmonic": 20, "four_phonon_percent_of_heat_carrying_phonons_scattering": 9, "tunnelling_percent_of_conductivity": 1}, "structure": {"cell": {"a": 6.198, "c": 12.212}, "sites": [["Mg", "2a", 0, 0, 0], ["In", "2c", 0, 0.5, 0.25], ["Al", "2b", 0, 0, 0.5], ["Te", "8g", 0.2144, 0.2608, 0.6303]], "relaxed_in": "r²SCAN+rVV10", "starting_structure": "a calculated one, made by putting other elements into a structure from the Materials Project or the Crystallography Open Database and relaxing it with the learned potential PET-OMat"}, "ground_state": {"method": "r²SCAN+rVV10", "program": "dft", "energy_above_hull_meV_per_atom": 0, "magnetic_order": "none"}, "notes_on_the_results": {"notes": ["The conductivity would be 11% higher without four-phonon scattering, and 1% lower in the relaxation-time approximation.", "Our own correction for the longest sound waves, which phono3py's mesh samples poorly, gives 9% of the conductivity.", "By the fitted force constants, the lowest optical mode at Γ is 56 cm⁻¹, moving the atoms mostly perpendicular to c, with 77% of its kinetic energy on Te and 14% on In; and the lowest mode of the waves that double the cell, at q = (1/2, 1/2, 0), is 31 cm⁻¹, with 65% of its kinetic energy on Te and 29% on In. Under 40 cm⁻¹ the fit can be off by tens of cm⁻¹, and can hide a weak instability. A mode can be low because its atoms are heavy, so these shares needn't show which atom is held most loosely.", "A separate calculation of its harmonic spectrum, by frozen waves, found no imaginary mode at its own wavevectors."]}, "run_times": {"this_property": ["Drawing of randomly displaced supercells: 1 s on 4 vCPUs (AMD EPYC).", "r²SCAN+rVV10 single point, 156 runs: from 6 s (35 atoms, 6 k-points) to 19 s (35 atoms, 16 k-points) on 16 vCPUs (AMD EPYC), summing to 29 min.", "r²SCAN+rVV10 single point, 54 runs (21 atoms): from 16 s (9 k-points) to 25 s (12 k-points) on 4 vCPUs (AMD EPYC), summing to 19 min.", "r²SCAN DFPT permittivity and Born charges with their ground state (7 atoms, 75 k-points, 7×7×7 k-mesh for the density and further k-points of its own for the field's response): 62 s on 16 vCPUs (AMD EPYC).", "phono3py and FourPhonon, phonon Boltzmann transport with three-phonon scattering and randomly sampled four-phonon processes, after a fit of force constants to given forces (7 atoms, 1,694 three-phonon q-points): 5.0 min on 16 vCPUs (Intel Xeon).", "Together these used 11 vCPU-hours."]}}